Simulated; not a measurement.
{"formula": "RbZr2(PO4)3", "space_group": "R-3c", "property": "refractive index and optical absorption", "method": {"name": "r²SCAN by independent particles, moved to HSE06's gap, without excitons, local fields, phonons or spin–orbit coupling", "program": "dft", "known_error": "In our tests on 54 crystals with direct gaps over 1.2 eV, it missed the refractive index measured below the gap by 3% on average, while Abbe numbers were about a quarter too high, and absorption near the edge was often only half the measured."}, "notes": ["The onsets share the error of HSE06's gap. In our tests on 19 crystals other than halides to which it gave over 6 eV, HSE06 missed the measured gap, mostly an edge of absorption, by 0.65 eV on average, and was usually too narrow.", "Coordinates of k are in the reciprocal axes of the conventional cell.", "The remaining notes are on the crystal's structure and ground state.", "The gap in r²SCAN is typically 20 to 30% too narrow, by our tests."], "values": {"refractive_index_at_long_wavelengths": 1.66, "electronic_permittivity": 2.76, "refractive_index_at_589_nm": 1.68, "refractive_index_at_589_nm_by_polarisation": {"across c": 1.67, "along c": 1.7}, "birefringence_at_long_wavelengths": 0.023, "birefringence_at_589_nm": 0.024, "abbe_number": 49, "onset_of_direct_absorption_at_1_per_μm_eV": 6.48, "onset_above_band_gap_eV": 0.15, "onset_of_direct_absorption_at_10_per_μm_eV": 6.6, "direct_absorption_at_589_nm_per_μm": 0, "efficiency_of_an_ideal_solar_cell_0.5_μm_thick_by_direct_absorption_percent": 0.0}, "structure": {"cell": {"a": 8.707, "c": 24.529}, "sites": [["Rb", "6b", 0, 0, 0], ["Zr", "12c", 0, 0, 0.1511], ["P", "18e", 0.2848, 0, 0.25], ["O", "36f", 0.0262, 0.2017, 0.9004], ["O", "36f", 0.0548, 0.2143, 0.2009]], "relaxed_in": "r²SCAN", "starting_structure": "a calculated one from the Materials Cloud three-dimensional crystals database, as copied in the data set Massive Atomic Diversity"}, "ground_state": {"method": "r²SCAN", "program": "dft", "energy_above_hull_meV_per_atom": 0, "magnetic_order": "none"}, "notes_on_the_results": {"notes": ["Every transition is moved up by 1.20 eV, which makes the least direct gap 6.35 eV, as in HSE06. The band gap in HSE06 is 6.33 eV, and without phonons nothing is absorbed between the two.", "The transition across r²SCAN's least direct gap, at a point near k = (0, 0, 0.65), is forbidden or nearly so: its Kane energy 2|p|²/m is under 0.01 eV. The first transition at that point whose mean Kane energy is 1 eV or more lies 0.35 eV higher.", "The polarisations' onsets lie close together: their spread, from where one reaches 1 per μm to where all do, is 0.07 eV.", "Up to 13 eV, the mean ε₂, smoothed, has peaks of 4.0 at 7.3 eV, 1.9 at 8.7 eV and 2.9 at 12.4 eV."]}, "run_times": {"this_property": ["HSE06 single point with band energies (36 atoms, 16 k-points, bands at 4 k-points): 42 s on 16 vCPUs (AMD EPYC).", "r²SCAN single point with independent-particle optics (36 atoms, 50 k-points, 132 empty bands): 16 min on 4 vCPUs (AMD EPYC).", "r²SCAN single point with independent-particle optics (36 atoms, 50 k-points, 1 k-point for the optics, 90 empty bands): 16 s on 16 vCPUs (AMD EPYC).", "Together these used 78 vCPU-minutes."]}}